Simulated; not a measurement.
{"subject": "A step of wet etching: the Si–N bond of Si(NH₂)₃–N(SiH₃)₂, attacked in water by HF with acetic acid, with 3 further water molecules", "context": "The cluster is a free molecule that stands for one site of silicon nitride, with no lattice to hold it. The etchant is met in HF diluted with acetic acid. Clusters and etchants are crossed systematically, so this needn't be a workable etch, and one step's rate isn't a film's etch rate.", "cluster_smiles": "N[Si:1](N)(N)[N:2]([SiH3])[SiH3]", "etchant_smiles": "[FH:3].CC(O)=O", "numbered_atoms": "1 is the centre, 2 leaves it, and 3 or an atom like it attacks. Protons on N, O, S and halogens are free to move, so the names are of the starting forms.", "total_charge": 0, "method": {"search": "A learned potential (OrbMol-v2), with a correction for the solvent that we fitted to DFT, searched at random for the complexes, intermediates and saddles, with protons passing directly or by way of the other molecules. It kept only paths on which the named etchant breaks the named bond, though a water may bind the centre too, and which leave the cluster's other bonds whole. So an attack by another of the molecules, on another bond or on a capping group may be faster. Most of that search ran on a quicker network that we taught to copy the potential, which then refined the lowest. All structures are closed shells, so no path by way of radicals, or of the solid's own electrons and holes, was searched.", "structures_and_vibrations": "B3LYP-D4 in PySCF, in a C-PCM continuum of water with SMD's radii (but at least 2 Å for metals), then converged the lowest candidates, followed each saddle downhill to both its ends by relaxations in short steps, and gave the vibrations, by differences of its forces. Its basis is def2-SVP on H to F, and def2-TZVP on heavier atoms without the main groups' f functions, with diffuse functions on N, chalcogens and halogens. Every structure, vibration and energy here is from DFT or beyond. ", "energies": "Final energies are single points by PySCF, in the def2-TZVPD basis with density fitting, in SMD's continuum of water at 25 °C, with SMD18's radii for Br and I and at least 2 Å for each metal. Elements past Kr have def2's scalar-relativistic core potentials, and there is no other relativity, no spin–orbit coupling and no counterpoise correction. The second continuum is C-PCM, with 1.2 times the van der Waals radii (1.32 Å for H, and at least 2.4 Å for metals) and no surface tensions. The values in a vacuum are on the same structures. There most ions with two or more negative charges don't bind their last electrons, which only the basis holds in. CCSD(T) is a composite estimate of its basis limit in a vacuum, with ωB97M-V's solvation energy added: Hartree–Fock in quadruple zeta, MP2's correlation extrapolated from triple and quadruple zeta (both by PySCF), and Psi4's DLPNO-CCSD(T) less its local MP2 in triple zeta, with its normal cut-offs, but for a tight one on pairs and looser ones on triples. The bases are jun-cc-pV(n+d)Z for H, B to F and Al to Cl, cc-pwCVnZ for the d block, and aug-cc-pwCVnZ less its highest diffuse shell for the heavier p block, with core potentials from Cu on. The d block's outer cores and the heavier p block's d shells are correlated, and other cores are frozen. On 14 small reactions of ours, the local approximation was 0.014 eV (0.6% of their mean size) from canonical CCSD(T) on average, and at most 0.04 eV (3%), and bound every complex a little too weakly.", "charges_and_bond_orders": "Charges, Wiberg's bond orders (both in intrinsic atomic orbitals) and frontier levels are ωB97M-V's in SMD. Atoms are numbered by their lines in that point's own structure, and angles are in degrees.", "free_energies": "A free energy adds to each method's energy the zero-point and thermal terms of a rigid rotor and harmonic oscillator, with Grimme's free-rotor entropy for soft modes, at 1 mol/L. Each state is the lowest arrangement that was found for it, with no symmetry number or entropy of conformers, so values are for one bond. Changes of conformer and of hydrogen bonds, the moves of protons away from an intermediate's centre or within the reactants' and products' complexes, and a metal's uptake of water are all taken to be fast.", "barriers_and_rates": "The barrier is the largest rise in free energy along the path, from the separate reactants, their complex, or any intermediate that is reached before that rise's top. B3LYP-D4, with estimated thermal terms, judges which minima off the path are so reached. But where such a minimum seemed deep enough to raise the barrier, and its way in lay within about 30 kJ/mol of that top, ωB97M-V at 25 °C settles it for all methods. Every method's barrier is along the path that is lowest by ωB97M-V, which needn't be its own lowest. Rates are Eyring's, with no tunnelling or recrossing. The continuum is that of pure water at 25 °C at every temperature, which is a rough stand-in for a hot or concentrated bath, and its own entropy is counted in the energy. Bringing molecules together costs a gas's entropy here, so a barrier from the separate reactants probably grows too fast with temperature, by roughly 15 kJ/mol in 100 K, and these rates give no reliable activation energy."}, "known_errors": "These calculations missed their check against measurements, in every method. On 31 measured rates of molecules in water, ωB97M-V's barriers are 13 kJ/mol (17%) off on average, which is over a hundredfold in rate. It orders 49 of 53 clearly different pairs of molecules' rates rightly, but its differences are about as far off as the measured ones are large. Against 19 etch rates of Si, Ge and their compounds, each taken as one site's barrier, it's 27 kJ/mol (30%) off, and orders only 16 of 21 clear pairs rightly, so it doesn't predict selectivities. Its 22 activation energies are 30 kJ/mol (51%) too low on average. No molecule tested an oxidation, fluoride's attack on Si, or any bond of Si or Ge but Si–O, and nothing tested HfO₂, ZrO₂, a low-k film or any III–V compound but AlN. For Si–N bonds, ωB97M-V's barriers are 38 kJ/mol (40%) too low on average against six etch rates of silicon nitride, and they wrongly make it faster than silica in dilute HF. In our own tests, three new searches in place of the one, with an earlier and less thorough way of following them up, moved 102 barriers by 4 kJ/mol (6%) on average, 13 of them by over 10, and by at most 26. Converging and vibrating the structures again in a triple-zeta basis on every atom moved 21 smaller cases' barriers by 1.2 kJ/mol (1.4%) on average, and by at most 4. The forces leave out the grid's response. Adding it, on a finer grid, moved 34 structures' free energies by 0.3 kJ/mol on average (0.4% of a typical barrier), and by at most 3.", "separate_reactants": {"about": "The zero of every level is the cluster alone at 1 mol/L, and the etchant together with its waters at 1 mol/L, each in the continuum. That leaves out the coming together of C₂H₄O₂ and HF from a dilute bath, whose free energy is +5 kJ/mol by ωB97M-V at 1 mol/L, from three waters round each.", "cluster": {"centre": "Si2", "centre's_charge": 1.73, "centre's_neighbours": [{"atoms": "Si2–N5", "group": "N(Si)(Si), which leaves", "length_ang": 1.753, "bond_order": 0.69, "charge": -1.33, "hydrogen_bonds_accepted": 0}, {"atoms": "Si2–N1", "group": "NH₂", "length_ang": 1.714, "bond_order": 0.82, "charge": -1.05, "hydrogen_bonds_accepted": 0, "angle_from_the_leaving_atom": 118}, {"atoms": "Si2–N3", "group": "NH₂", "length_ang": 1.719, "bond_order": 0.8, "charge": -1.04, "hydrogen_bonds_accepted": 0, "angle_from_the_leaving_atom": 104}, {"atoms": "Si2–N4", "group": "NH₂", "length_ang": 1.718, "bond_order": 0.8, "charge": -1.04, "hydrogen_bonds_accepted": 0, "angle_from_the_leaving_atom": 104}], "highest_filled_eV": -9.353, "lowest_empty_eV": 0.843}, "etchant_with_its_waters": {"molecules": "C₂H₄O₂ + HF + 3 H₂O", "highest_filled_eV": -10.749}}, "mechanism": "associative: the centre takes a new group, and the bond breaks afterwards", "lowest_path_found": [{"point": "the reactants' complex", "molecules": "Si₃H₁₃N₄⁺ + C₂H₄O₂ + F⁻ + 3 H₂O", "free_energy_at_25_C_kJ_per_mol": {"ωB97M-V": -5.8, "PBE0-D3(BJ)": -10.7, "r²SCAN-D4": -10.9, "LC-ωPBE-D3(BJ)": -11.9, "ωB97M-V in C-PCM": 10.5}, "energy_without_thermal_terms_by_ωB97M-V_kJ_per_mol": -72.4, "centre": "Si2", "centre's_charge": 1.76, "centre's_neighbours": [{"atoms": "Si2–N5", "group": "N(Si)(Si), which leaves", "length_ang": 1.719, "bond_order": 0.77, "charge": -1.33, "hydrogen_bonds_accepted": 0}, {"atoms": "Si2–N1", "group": "NH₂", "length_ang": 1.684, "bond_order": 0.89, "charge": -1.04, "hydrogen_bonds_accepted": 0, "angle_from_the_leaving_atom": 111}, {"atoms": "Si2–N3", "group": "NH₃", "length_ang": 1.84, "bond_order": 0.56, "charge": -0.8, "hydrogen_bonds_accepted": 0, "angle_from_the_leaving_atom": 105}, {"atoms": "Si2–N4", "group": "NH₂", "length_ang": 1.699, "bond_order": 0.85, "charge": -1.02, "hydrogen_bonds_accepted": 1, "angle_from_the_leaving_atom": 116}]}, {"point": "saddle 1", "what": "Between the two ends of its descents, Si2–F8 forms.", "unstable_mode_per_cm": "117i", "that_mode_mostly_changes": ["Si2–F8"], "free_energy_at_25_C_kJ_per_mol": {"ωB97M-V": 3.9, "PBE0-D3(BJ)": 6.5, "r²SCAN-D4": 2.6, "LC-ωPBE-D3(BJ)": 3.2, "ωB97M-V in C-PCM": 19.0}, "energy_without_thermal_terms_by_ωB97M-V_kJ_per_mol": -67.7, "centre": "Si2", "centre's_charge": 1.73, "centre's_neighbours": [{"atoms": "Si2–N5", "group": "N(Si)(Si), which leaves", "length_ang": 1.772, "bond_order": 0.69, "charge": -1.33, "hydrogen_bonds_accepted": 0}, {"atoms": "Si2–N1", "group": "NH₂", "length_ang": 1.724, "bond_order": 0.81, "charge": -1.0, "hydrogen_bonds_accepted": 1, "angle_from_the_leaving_atom": 103}, {"atoms": "Si2–N3", "group": "NH₃", "length_ang": 1.847, "bond_order": 0.56, "charge": -0.78, "hydrogen_bonds_accepted": 0, "angle_from_the_leaving_atom": 99}, {"atoms": "Si2–N4", "group": "NH₂", "length_ang": 1.702, "bond_order": 0.86, "charge": -1.01, "hydrogen_bonds_accepted": 0, "angle_from_the_leaving_atom": 101}, {"atoms": "Si2–F8", "group": "F", "length_ang": 2.246, "bond_order": 0.19, "charge": -0.64, "hydrogen_bonds_accepted": 2, "angle_from_the_leaving_atom": 174}]}, {"point": "intermediate 1", "what": "an adduct", "molecules": "Si₃H₁₃N₄F + C₂H₄O₂ + 3 H₂O", "free_energy_at_25_C_kJ_per_mol": {"ωB97M-V": -47.0, "PBE0-D3(BJ)": -47.9, "r²SCAN-D4": -53.8, "LC-ωPBE-D3(BJ)": -50.0, "ωB97M-V in C-PCM": -34.1}, "energy_without_thermal_terms_by_ωB97M-V_kJ_per_mol": -124.6, "centre": "Si2", "centre's_charge": 1.76, "centre's_neighbours": [{"atoms": "Si2–N5", "group": "N(Si)(Si), which leaves", "length_ang": 1.761, "bond_order": 0.71, "charge": -1.32, "hydrogen_bonds_accepted": 0}, {"atoms": "Si2–N1", "group": "NH₂", "length_ang": 1.742, "bond_order": 0.78, "charge": -1.0, "hydrogen_bonds_accepted": 1, "angle_from_the_leaving_atom": 123}, {"atoms": "Si2–N3", "group": "NH₂", "length_ang": 1.775, "bond_order": 0.7, "charge": -0.96, "hydrogen_bonds_accepted": 1, "angle_from_the_leaving_atom": 114}, {"atoms": "Si2–N4", "group": "NH₃", "length_ang": 1.999, "bond_order": 0.43, "charge": -0.77, "hydrogen_bonds_accepted": 0, "angle_from_the_leaving_atom": 93}, {"atoms": "Si2–F8", "group": "F", "length_ang": 1.728, "bond_order": 0.47, "charge": -0.64, "hydrogen_bonds_accepted": 0, "angle_from_the_leaving_atom": 92}]}, {"point": "saddle 2", "what": "Between the two ends of its descents, H18 moves from O12 to N3.", "unstable_mode_per_cm": "485i", "that_mode_mostly_changes": ["N3–H18", "O12–H18"], "free_energy_at_25_C_kJ_per_mol": {"ωB97M-V": -48.4, "PBE0-D3(BJ)": -51.8, "r²SCAN-D4": -58.6, "LC-ωPBE-D3(BJ)": -53.2, "ωB97M-V in C-PCM": -34.1}, "energy_without_thermal_terms_by_ωB97M-V_kJ_per_mol": -122.2, "note": "By ωB97M-V, with the thermal terms, it lies under a neighbouring minimum, and so is no barrier from that side.", "centre": "Si2", "centre's_charge": 1.76, "centre's_neighbours": [{"atoms": "Si2–N5", "group": "N(Si)(Si), which leaves", "length_ang": 1.757, "bond_order": 0.72, "charge": -1.32, "hydrogen_bonds_accepted": 0}, {"atoms": "Si2–N1", "group": "NH₂", "length_ang": 1.738, "bond_order": 0.79, "charge": -1.0, "hydrogen_bonds_accepted": 1, "angle_from_the_leaving_atom": 125}, {"atoms": "Si2–N3", "group": "NH₂", "length_ang": 1.791, "bond_order": 0.66, "charge": -0.93, "hydrogen_bonds_accepted": 1, "angle_from_the_leaving_atom": 113}, {"atoms": "Si2–N4", "group": "NH₃", "length_ang": 1.99, "bond_order": 0.44, "charge": -0.77, "hydrogen_bonds_accepted": 0, "angle_from_the_leaving_atom": 93}, {"atoms": "Si2–F8", "group": "F", "length_ang": 1.727, "bond_order": 0.47, "charge": -0.64, "hydrogen_bonds_accepted": 0, "angle_from_the_leaving_atom": 92}], "other_changing_bonds": [{"atoms": "N3–H18", "length_ang": 1.411, "bond_order": 0.33}, {"atoms": "O12–H18", "length_ang": 1.134, "bond_order": 0.51}]}, {"point": "intermediate 2", "what": "an adduct", "molecules": "Si₃H₁₄N₄F⁺ + C₂H₃O₂⁻ + 3 H₂O", "free_energy_at_25_C_kJ_per_mol": {"ωB97M-V": -62.4, "PBE0-D3(BJ)": -61.2, "r²SCAN-D4": -66.6, "LC-ωPBE-D3(BJ)": -64.9, "ωB97M-V in C-PCM": -48.2}, "energy_without_thermal_terms_by_ωB97M-V_kJ_per_mol": -144.7, "centre": "Si2", "centre's_charge": 1.77, "centre's_neighbours": [{"atoms": "Si2–N5", "group": "N(Si)(Si), which leaves", "length_ang": 1.747, "bond_order": 0.73, "charge": -1.33, "hydrogen_bonds_accepted": 0}, {"atoms": "Si2–N1", "group": "NH₂", "length_ang": 1.7, "bond_order": 0.88, "charge": -1.02, "hydrogen_bonds_accepted": 0, "angle_from_the_leaving_atom": 128}, {"atoms": "Si2–N3", "group": "NH₃", "length_ang": 1.865, "bond_order": 0.54, "charge": -0.79, "hydrogen_bonds_accepted": 0, "angle_from_the_leaving_atom": 112}, {"atoms": "Si2–N4", "group": "NH₃", "length_ang": 1.982, "bond_order": 0.44, "charge": -0.77, "hydrogen_bonds_accepted": 0, "angle_from_the_leaving_atom": 93}, {"atoms": "Si2–F8", "group": "F", "length_ang": 1.714, "bond_order": 0.48, "charge": -0.63, "hydrogen_bonds_accepted": 0, "angle_from_the_leaving_atom": 93}]}, {"point": "saddle 3", "what": "Between the two ends of its descents, Si2–O15 forms.", "unstable_mode_per_cm": "86i", "that_mode_mostly_changes": ["Si2–O15"], "free_energy_at_25_C_kJ_per_mol": {"ωB97M-V": -37.4, "PBE0-D3(BJ)": -30.7, "r²SCAN-D4": -40.8, "LC-ωPBE-D3(BJ)": -36.9, "ωB97M-V in C-PCM": -19.1}, "energy_without_thermal_terms_by_ωB97M-V_kJ_per_mol": -120.8, "centre": "Si2", "centre's_charge": 1.76, "centre's_neighbours": [{"atoms": "Si2–N5", "group": "N(Si)(Si), which leaves", "length_ang": 1.759, "bond_order": 0.68, "charge": -1.33, "hydrogen_bonds_accepted": 0}, {"atoms": "Si2–N1", "group": "NH₃", "length_ang": 1.935, "bond_order": 0.47, "charge": -0.75, "hydrogen_bonds_accepted": 0, "angle_from_the_leaving_atom": 98}, {"atoms": "Si2–N3", "group": "NH₂", "length_ang": 1.727, "bond_order": 0.8, "charge": -1.01, "hydrogen_bonds_accepted": 0, "angle_from_the_leaving_atom": 107}, {"atoms": "Si2–N4", "group": "NH₃", "length_ang": 1.923, "bond_order": 0.49, "charge": -0.75, "hydrogen_bonds_accepted": 0, "angle_from_the_leaving_atom": 98}, {"atoms": "Si2–F8", "group": "F", "length_ang": 1.687, "bond_order": 0.52, "charge": -0.58, "hydrogen_bonds_accepted": 1, "angle_from_the_leaving_atom": 99}, {"atoms": "Si2–O15", "group": "OH₂", "length_ang": 2.633, "bond_order": 0.12, "charge": -0.8, "hydrogen_bonds_accepted": 0, "angle_from_the_leaving_atom": 170}]}, {"point": "intermediate 3", "what": "an adduct", "molecules": "Si₃H₁₆N₄OF⁺ + C₂H₃O₂⁻ + 2 H₂O", "free_energy_at_25_C_kJ_per_mol": {"ωB97M-V": -52.7, "PBE0-D3(BJ)": -48.2, "r²SCAN-D4": -58.9, "LC-ωPBE-D3(BJ)": -55.4, "ωB97M-V in C-PCM": -37.4}, "energy_without_thermal_terms_by_ωB97M-V_kJ_per_mol": -141.5, "centre": "Si2", "centre's_charge": 1.74, "centre's_neighbours": [{"atoms": "Si2–N5", "group": "N(Si)(Si), which leaves", "length_ang": 1.813, "bond_order": 0.62, "charge": -1.32, "hydrogen_bonds_accepted": 0}, {"atoms": "Si2–N1", "group": "NH₃", "length_ang": 1.95, "bond_order": 0.46, "charge": -0.75, "hydrogen_bonds_accepted": 0, "angle_from_the_leaving_atom": 93}, {"atoms": "Si2–N3", "group": "NH₂", "length_ang": 1.774, "bond_order": 0.69, "charge": -1.02, "hydrogen_bonds_accepted": 0, "angle_from_the_leaving_atom": 96}, {"atoms": "Si2–N4", "group": "NH₃", "length_ang": 1.944, "bond_order": 0.47, "charge": -0.74, "hydrogen_bonds_accepted": 0, "angle_from_the_leaving_atom": 93}, {"atoms": "Si2–F8", "group": "F", "length_ang": 1.734, "bond_order": 0.46, "charge": -0.6, "hydrogen_bonds_accepted": 1, "angle_from_the_leaving_atom": 91}, {"atoms": "Si2–O15", "group": "OH₂", "length_ang": 1.923, "bond_order": 0.41, "charge": -0.72, "hydrogen_bonds_accepted": 0, "angle_from_the_leaving_atom": 173}]}, {"point": "saddle 4", "what": "Between the two ends of its descents, H37 moves from O15 to O12.", "unstable_mode_per_cm": "612i", "that_mode_mostly_changes": ["O12–H37", "O15–H37"], "free_energy_at_25_C_kJ_per_mol": {"ωB97M-V": -56.5, "PBE0-D3(BJ)": -57.4, "r²SCAN-D4": -67.4, "LC-ωPBE-D3(BJ)": -63.8, "ωB97M-V in C-PCM": -45.8}, "energy_without_thermal_terms_by_ωB97M-V_kJ_per_mol": -131.6, "note": "By ωB97M-V, with the thermal terms, it lies under a neighbouring minimum, and so is no barrier from that side.", "centre": "Si2", "centre's_charge": 1.74, "centre's_neighbours": [{"atoms": "Si2–N5", "group": "N(Si)(Si), which leaves", "length_ang": 1.825, "bond_order": 0.61, "charge": -1.32, "hydrogen_bonds_accepted": 0}, {"atoms": "Si2–N1", "group": "NH₂", "length_ang": 1.816, "bond_order": 0.66, "charge": -0.98, "hydrogen_bonds_accepted": 1, "angle_from_the_leaving_atom": 96}, {"atoms": "Si2–N3", "group": "NH₃", "length_ang": 2.0, "bond_order": 0.43, "charge": -0.74, "hydrogen_bonds_accepted": 0, "angle_from_the_leaving_atom": 89}, {"atoms": "Si2–N4", "group": "NH₃", "length_ang": 1.98, "bond_order": 0.45, "charge": -0.76, "hydrogen_bonds_accepted": 0, "angle_from_the_leaving_atom": 175}, {"atoms": "Si2–F8", "group": "F", "length_ang": 1.719, "bond_order": 0.48, "charge": -0.63, "hydrogen_bonds_accepted": 0, "angle_from_the_leaving_atom": 93}, {"atoms": "Si2–O15", "group": "OH₂", "length_ang": 1.815, "bond_order": 0.48, "charge": -0.77, "hydrogen_bonds_accepted": 0, "angle_from_the_leaving_atom": 93}], "other_changing_bonds": [{"atoms": "O12–H37", "length_ang": 1.227, "bond_order": 0.4}, {"atoms": "O15–H37", "length_ang": 1.187, "bond_order": 0.43}]}, {"point": "intermediate 4", "what": "an adduct", "molecules": "Si₃H₁₅N₄OF + C₂H₄O₂ + 2 H₂O", "free_energy_at_25_C_kJ_per_mol": {"ωB97M-V": -60.8, "PBE0-D3(BJ)": -57.9, "r²SCAN-D4": -70.0, "LC-ωPBE-D3(BJ)": -64.0, "ωB97M-V in C-PCM": -55.7}, "energy_without_thermal_terms_by_ωB97M-V_kJ_per_mol": -145.4, "centre": "Si2", "centre's_charge": 1.75, "centre's_neighbours": [{"atoms": "Si2–N5", "group": "N(Si)(Si), which leaves", "length_ang": 1.839, "bond_order": 0.59, "charge": -1.32, "hydrogen_bonds_accepted": 0}, {"atoms": "Si2–N1", "group": "NH₂", "length_ang": 1.825, "bond_order": 0.63, "charge": -0.97, "hydrogen_bonds_accepted": 1, "angle_from_the_leaving_atom": 99}, {"atoms": "Si2–N3", "group": "NH₃", "length_ang": 1.998, "bond_order": 0.43, "charge": -0.75, "hydrogen_bonds_accepted": 0, "angle_from_the_leaving_atom": 170}, {"atoms": "Si2–N4", "group": "NH₃", "length_ang": 2.02, "bond_order": 0.41, "charge": -0.74, "hydrogen_bonds_accepted": 0, "angle_from_the_leaving_atom": 87}, {"atoms": "Si2–F8", "group": "F", "length_ang": 1.726, "bond_order": 0.47, "charge": -0.64, "hydrogen_bonds_accepted": 0, "angle_from_the_leaving_atom": 92}, {"atoms": "Si2–O15", "group": "OH", "length_ang": 1.75, "bond_order": 0.56, "charge": -0.86, "hydrogen_bonds_accepted": 1, "angle_from_the_leaving_atom": 93}]}, {"point": "saddle 5", "what": "Between the two ends of its descents, H35 moves from O11 to N5.", "unstable_mode_per_cm": "980i", "that_mode_mostly_changes": ["N5–H35", "O11–H35"], "free_energy_at_25_C_kJ_per_mol": {"ωB97M-V": -41.8, "PBE0-D3(BJ)": -41.6, "r²SCAN-D4": -55.1, "LC-ωPBE-D3(BJ)": -48.8, "ωB97M-V in C-PCM": -29.5}, "energy_without_thermal_terms_by_ωB97M-V_kJ_per_mol": -119.0, "centre": "Si2", "centre's_charge": 1.74, "centre's_neighbours": [{"atoms": "Si2–N5", "group": "N(Si)(Si), which leaves", "length_ang": 1.936, "bond_order": 0.51, "charge": -1.22, "hydrogen_bonds_accepted": 1}, {"atoms": "Si2–N1", "group": "NH₃", "length_ang": 1.955, "bond_order": 0.47, "charge": -0.76, "hydrogen_bonds_accepted": 0, "angle_from_the_leaving_atom": 91}, {"atoms": "Si2–N3", "group": "NH₂", "length_ang": 1.809, "bond_order": 0.65, "charge": -0.98, "hydrogen_bonds_accepted": 1, "angle_from_the_leaving_atom": 96}, {"atoms": "Si2–N4", "group": "NH₃", "length_ang": 2.005, "bond_order": 0.42, "charge": -0.74, "hydrogen_bonds_accepted": 0, "angle_from_the_leaving_atom": 173}, {"atoms": "Si2–F8", "group": "F", "length_ang": 1.735, "bond_order": 0.47, "charge": -0.64, "hydrogen_bonds_accepted": 0, "angle_from_the_leaving_atom": 89}, {"atoms": "Si2–O15", "group": "OH", "length_ang": 1.733, "bond_order": 0.6, "charge": -0.92, "hydrogen_bonds_accepted": 0, "angle_from_the_leaving_atom": 94}], "other_changing_bonds": [{"atoms": "N5–H35", "length_ang": 1.363, "bond_order": 0.36}, {"atoms": "O11–H35", "length_ang": 1.177, "bond_order": 0.46}]}, {"point": "intermediate 5", "what": "an adduct", "molecules": "Si₃H₁₆N₄OF⁺ + C₂H₃O₂⁻ + 2 H₂O", "free_energy_at_25_C_kJ_per_mol": {"ωB97M-V": -53.9, "PBE0-D3(BJ)": -50.4, "r²SCAN-D4": -60.0, "LC-ωPBE-D3(BJ)": -59.2, "ωB97M-V in C-PCM": -35.8}, "energy_without_thermal_terms_by_ωB97M-V_kJ_per_mol": -143.9, "centre": "Si2", "centre's_charge": 1.75, "centre's_neighbours": [{"atoms": "Si2–N5", "group": "NH(Si)(Si), which leaves", "length_ang": 2.007, "bond_order": 0.43, "charge": -1.1, "hydrogen_bonds_accepted": 0}, {"atoms": "Si2–N1", "group": "NH₃", "length_ang": 1.951, "bond_order": 0.48, "charge": -0.76, "hydrogen_bonds_accepted": 0, "angle_from_the_leaving_atom": 89}, {"atoms": "Si2–N3", "group": "NH₂", "length_ang": 1.799, "bond_order": 0.66, "charge": -0.99, "hydrogen_bonds_accepted": 1, "angle_from_the_leaving_atom": 94}, {"atoms": "Si2–N4", "group": "NH₃", "length_ang": 1.971, "bond_order": 0.45, "charge": -0.75, "hydrogen_bonds_accepted": 0, "angle_from_the_leaving_atom": 172}, {"atoms": "Si2–F8", "group": "F", "length_ang": 1.721, "bond_order": 0.48, "charge": -0.63, "hydrogen_bonds_accepted": 0, "angle_from_the_leaving_atom": 87}, {"atoms": "Si2–O15", "group": "OH", "length_ang": 1.724, "bond_order": 0.61, "charge": -0.92, "hydrogen_bonds_accepted": 0, "angle_from_the_leaving_atom": 92}]}, {"point": "saddle 6", "what": "Between the two ends of its descents, Si2–N5 breaks.", "unstable_mode_per_cm": "102i", "that_mode_mostly_changes": ["Si2–N5"], "free_energy_at_25_C_kJ_per_mol": {"ωB97M-V": -35.4, "PBE0-D3(BJ)": -30.3, "r²SCAN-D4": -41.3, "LC-ωPBE-D3(BJ)": -34.6, "ωB97M-V in C-PCM": -19.4}, "energy_without_thermal_terms_by_ωB97M-V_kJ_per_mol": -126.3, "centre": "Si2", "centre's_charge": 1.79, "centre's_neighbours": [{"atoms": "Si2–N5", "group": "NH(Si)(Si), which leaves", "length_ang": 2.474, "bond_order": 0.2, "charge": -1.14, "hydrogen_bonds_accepted": 0}, {"atoms": "Si2–N1", "group": "NH₃", "length_ang": 1.922, "bond_order": 0.51, "charge": -0.76, "hydrogen_bonds_accepted": 0, "angle_from_the_leaving_atom": 82}, {"atoms": "Si2–N3", "group": "NH₃", "length_ang": 1.943, "bond_order": 0.48, "charge": -0.77, "hydrogen_bonds_accepted": 0, "angle_from_the_leaving_atom": 81}, {"atoms": "Si2–N4", "group": "NH₂", "length_ang": 1.774, "bond_order": 0.71, "charge": -1.0, "hydrogen_bonds_accepted": 1, "angle_from_the_leaving_atom": 174}, {"atoms": "Si2–F8", "group": "F", "length_ang": 1.679, "bond_order": 0.53, "charge": -0.61, "hydrogen_bonds_accepted": 0, "angle_from_the_leaving_atom": 79}, {"atoms": "Si2–O15", "group": "OH", "length_ang": 1.698, "bond_order": 0.66, "charge": -0.91, "hydrogen_bonds_accepted": 0, "angle_from_the_leaving_atom": 85}]}, {"point": "the products' complex", "molecules": "SiH₉N₃OF⁺ + C₂H₃O₂⁻ + Si₂H₇N + 2 H₂O", "free_energy_at_25_C_kJ_per_mol": {"ωB97M-V": -114.5, "PBE0-D3(BJ)": -109.2, "r²SCAN-D4": -120.1, "LC-ωPBE-D3(BJ)": -113.8, "ωB97M-V in C-PCM": -99.8}, "energy_without_thermal_terms_by_ωB97M-V_kJ_per_mol": -184.1, "centre": "Si2", "centre's_charge": 1.83, "centre's_neighbours": [{"atoms": "Si2–N5", "group": "NH(Si)(Si), which leaves", "length_ang": 4.022, "bond_order": 0, "charge": -1.19, "hydrogen_bonds_accepted": 0}, {"atoms": "Si2–N1", "group": "NH₂", "length_ang": 1.704, "bond_order": 0.84, "charge": -1.04, "hydrogen_bonds_accepted": 0}, {"atoms": "Si2–N3", "group": "NH₃", "length_ang": 1.925, "bond_order": 0.48, "charge": -0.78, "hydrogen_bonds_accepted": 0}, {"atoms": "Si2–N4", "group": "NH₃", "length_ang": 1.956, "bond_order": 0.45, "charge": -0.76, "hydrogen_bonds_accepted": 0}, {"atoms": "Si2–F8", "group": "F", "length_ang": 1.651, "bond_order": 0.56, "charge": -0.61, "hydrogen_bonds_accepted": 0}, {"atoms": "Si2–O15", "group": "OH", "length_ang": 1.646, "bond_order": 0.75, "charge": -0.94, "hydrogen_bonds_accepted": 0}], "imaginary_modes_counted_as_real_per_cm": ["32i"]}], "another_path": {"mechanism": "associative: the centre takes a new group, and the bond breaks afterwards", "points": ["the reactants' complex", "saddle 1", "intermediate 1", "saddle 2", "intermediate 2", "saddle 3", "intermediate 3", {"point": "saddle 7", "what": "Between the two ends of its descents, H34 moves from O13 to N1 and H36 moves from O15 to O13.", "unstable_mode_per_cm": "932i", "that_mode_mostly_changes": ["N1–H34", "O13–H34"], "free_energy_at_25_C_kJ_per_mol": {"ωB97M-V": -44.1, "PBE0-D3(BJ)": -52.1, "r²SCAN-D4": -64.6, "LC-ωPBE-D3(BJ)": -55.1, "ωB97M-V in C-PCM": -38.6}, "energy_without_thermal_terms_by_ωB97M-V_kJ_per_mol": -121.2, "centre": "Si2", "centre's_charge": 1.75, "centre's_neighbours": [{"atoms": "Si2–N5", "group": "N(Si)(Si), which leaves", "length_ang": 1.821, "bond_order": 0.62, "charge": -1.32, "hydrogen_bonds_accepted": 0}, {"atoms": "Si2–N1", "group": "NH₂", "length_ang": 1.85, "bond_order": 0.6, "charge": -0.9, "hydrogen_bonds_accepted": 1, "angle_from_the_leaving_atom": 95}, {"atoms": "Si2–N3", "group": "NH₃", "length_ang": 1.966, "bond_order": 0.46, "charge": -0.75, "hydrogen_bonds_accepted": 0, "angle_from_the_leaving_atom": 91}, {"atoms": "Si2–N4", "group": "NH₃", "length_ang": 1.967, "bond_order": 0.47, "charge": -0.76, "hydrogen_bonds_accepted": 0, "angle_from_the_leaving_atom": 177}, {"atoms": "Si2–F8", "group": "F", "length_ang": 1.707, "bond_order": 0.49, "charge": -0.62, "hydrogen_bonds_accepted": 0, "angle_from_the_leaving_atom": 93}, {"atoms": "Si2–O15", "group": "OH₂", "length_ang": 1.835, "bond_order": 0.46, "charge": -0.74, "hydrogen_bonds_accepted": 0, "angle_from_the_leaving_atom": 92}], "other_changing_bonds": [{"atoms": "N1–H34", "length_ang": 1.347, "bond_order": 0.39}, {"atoms": "O13–H34", "length_ang": 1.174, "bond_order": 0.47}], "other_imaginary_modes_counted_as_real_per_cm": ["25i"]}, {"point": "intermediate 6", "what": "an adduct", "molecules": "Si₃H₁₆N₄OF⁺ + C₂H₃O₂⁻ + 2 H₂O", "free_energy_at_25_C_kJ_per_mol": {"ωB97M-V": -117.9, "PBE0-D3(BJ)": -114.8, "r²SCAN-D4": -124.4, "LC-ωPBE-D3(BJ)": -122.8, "ωB97M-V in C-PCM": -108.7}, "energy_without_thermal_terms_by_ωB97M-V_kJ_per_mol": -210.1, "centre": "Si2", "centre's_charge": 1.76, "centre's_neighbours": [{"atoms": "Si2–N5", "group": "N(Si)(Si), which leaves", "length_ang": 1.816, "bond_order": 0.62, "charge": -1.32, "hydrogen_bonds_accepted": 0}, {"atoms": "Si2–N1", "group": "NH₃", "length_ang": 1.953, "bond_order": 0.46, "charge": -0.75, "hydrogen_bonds_accepted": 0, "angle_from_the_leaving_atom": 92}, {"atoms": "Si2–N3", "group": "NH₃", "length_ang": 1.952, "bond_order": 0.47, "charge": -0.75, "hydrogen_bonds_accepted": 0, "angle_from_the_leaving_atom": 93}, {"atoms": "Si2–N4", "group": "NH₃", "length_ang": 1.974, "bond_order": 0.46, "charge": -0.76, "hydrogen_bonds_accepted": 0, "angle_from_the_leaving_atom": 176}, {"atoms": "Si2–F8", "group": "F", "length_ang": 1.718, "bond_order": 0.48, "charge": -0.63, "hydrogen_bonds_accepted": 0, "angle_from_the_leaving_atom": 91}, {"atoms": "Si2–O15", "group": "OH", "length_ang": 1.713, "bond_order": 0.61, "charge": -0.9, "hydrogen_bonds_accepted": 1, "angle_from_the_leaving_atom": 94}]}, {"point": "saddle 8", "what": "Between the two ends of its descents, H16 moves from N1 to O13 and H35 moves from O13 to N5.", "unstable_mode_per_cm": "1004i", "that_mode_mostly_changes": ["O13–H16", "N1–H16"], "free_energy_at_25_C_kJ_per_mol": {"ωB97M-V": -24.7, "PBE0-D3(BJ)": -28.9, "r²SCAN-D4": -41.2, "LC-ωPBE-D3(BJ)": -34.1, "ωB97M-V in C-PCM": -9.4}, "energy_without_thermal_terms_by_ωB97M-V_kJ_per_mol": -106.7, "centre": "Si2", "centre's_charge": 1.76, "centre's_neighbours": [{"atoms": "Si2–N5", "group": "NH(Si)(Si), which leaves", "length_ang": 2.004, "bond_order": 0.44, "charge": -1.11, "hydrogen_bonds_accepted": 0}, {"atoms": "Si2–N1", "group": "NH₃", "length_ang": 1.856, "bond_order": 0.58, "charge": -0.87, "hydrogen_bonds_accepted": 0, "angle_from_the_leaving_atom": 92}, {"atoms": "Si2–N3", "group": "NH₃", "length_ang": 1.965, "bond_order": 0.47, "charge": -0.76, "hydrogen_bonds_accepted": 0, "angle_from_the_leaving_atom": 90}, {"atoms": "Si2–N4", "group": "NH₃", "length_ang": 1.948, "bond_order": 0.48, "charge": -0.76, "hydrogen_bonds_accepted": 0, "angle_from_the_leaving_atom": 176}, {"atoms": "Si2–F8", "group": "F", "length_ang": 1.707, "bond_order": 0.49, "charge": -0.63, "hydrogen_bonds_accepted": 0, "angle_from_the_leaving_atom": 88}, {"atoms": "Si2–O15", "group": "OH", "length_ang": 1.693, "bond_order": 0.64, "charge": -0.94, "hydrogen_bonds_accepted": 0, "angle_from_the_leaving_atom": 88}], "other_changing_bonds": [{"atoms": "N1–H16", "length_ang": 1.262, "bond_order": 0.47}, {"atoms": "N5–H35", "length_ang": 1.075, "bond_order": 0.71}, {"atoms": "O13–H16", "length_ang": 1.247, "bond_order": 0.4}, {"atoms": "O13–H35", "length_ang": 1.653, "bond_order": 0.14}]}, "intermediate 5", "saddle 6", "the products' complex"]}, "net_reaction": {"about": "That bond's reaction with the neutral reagent, between separate molecules in the continuum with no explicit water, each at 1 mol/L but for water, which is pure. Against eight measured equilibria, ωB97M-V's net reactions are 28 kJ/mol (109%) too favourable for the four in which HF replaces a borate's OH, and 6 (47%) off on average for the rest. Against the NBS tables (Wagman et al., J. Phys. Chem. Ref. Data 11, Suppl. 2, 1982), ωB97M-V in SMD hydrates a lone HF 14 kJ/mol (43%) too weakly, and a water 4 kJ/mol (16%) too strongly, which by itself makes the side with HF too high.", "smiles": "F + N[Si](N)(N)N([SiH3])[SiH3] >> N[Si](N)(N)F + [SiH3]N[SiH3]", "free_energy_at_25_C_kJ_per_mol": {"ωB97M-V": -86.0, "PBE0-D3(BJ)": -80.4, "r²SCAN-D4": -90.2, "LC-ωPBE-D3(BJ)": -79.3, "CCSD(T)": -84.6, "ωB97M-V in C-PCM": -86.5}, "energy_without_thermal_terms_by_ωB97M-V_kJ_per_mol": -65.7}, "other_saddles_or_held_points": {"about": "These are the structures' own B3LYP-D4 energies, with no thermal terms, above the reactants' complex. None is on the paths above.", "list": [{"between": ["the products' complex", "a side reaction's product"], "is_a_saddle": true, "energy_kJ_per_mol": -23.5, "changing_bonds_ang": ["Si–N 2.53", "N–Si 3.23"]}, {"between": ["intermediate 5", "an adduct"], "is_a_saddle": true, "energy_kJ_per_mol": -20.2, "changing_bonds_ang": ["N–H 1.27", "O–H 1.25"]}, {"between": ["intermediate 6", "an adduct"], "is_a_saddle": true, "energy_kJ_per_mol": -10.9, "changing_bonds_ang": ["N–H 1.33", "O–H 1.20"]}, {"between": ["intermediate 2", "an adduct"], "is_a_saddle": true, "energy_kJ_per_mol": -8.6, "changing_bonds_ang": ["Si–O 2.85"]}, {"between": ["the reactants' complex", "intermediate 2"], "is_a_saddle": true, "energy_kJ_per_mol": 26.1, "changing_bonds_ang": ["Si–F 2.41"]}, {"between": ["the reactants' complex", "an adduct"], "is_a_saddle": false, "energy_kJ_per_mol": 27.0, "changing_bonds_ang": ["Si–O 3.37"]}, {"between": ["an adduct", "an adduct"], "is_a_saddle": true, "energy_kJ_per_mol": 32.6, "changing_bonds_ang": ["Si–F 2.45"]}]}, "starts_in_the_search": 9123, "doubts": ["Some of these results are doubtful; see the notes after them."], "series": ["Si–N(SiH₃)₂, with NH₂ or OH on the centre, in which what changes is the number of OH groups on the centre", "Si–N(SiH₃)₂, with NH₂ or F on the centre, in which what changes is the number of F groups on the centre", "Si(NH₂)₃ bound to N, in which what changes is the group that leaves", "Si(NH₂)₃ bound to SiH₃ through a bridge, in which what changes is the bridge", "Si(NH₂)₃–N(SiH₃)₂ with each etchant"], "structures_ang": {"the separate cluster": ["N 1.807 -1.118 0.863", "Si 0.476 -0.040 0.820", "N 1.180 1.517 1.002", "N -0.638 -0.689 1.956", "N -0.447 0.081 -0.665", "Si -1.771 -1.019 -0.920", "Si 0.114 1.170 -1.901", "H 1.645 -2.122 0.871", "H 2.655 -0.896 0.346", "H 0.599 2.352 0.958", "H 1.931 1.647 1.678", "H -1.552 -0.261 2.090", "H -0.289 -1.055 2.839", "H -2.937 -0.713 -0.053", "H -2.219 -0.906 -2.331", "H -1.373 -2.428 -0.673", "H -0.627 0.890 -3.157", "H -0.118 2.595 -1.552", "H 1.563 0.993 -2.170"], "the reactants' complex": ["N -1.302 -1.489 2.533", "Si -0.782 -0.666 1.159", "N 0.843 0.145 1.452", "N -0.404 -1.743 -0.100", "N -1.856 0.614 0.758", "Si -2.899 0.428 -0.639", "Si -2.053 2.050 1.737", "F 1.855 -0.689 -1.697", "C -0.182 3.534 -1.930", "C 0.599 2.343 -1.454", "O 1.115 2.292 -0.333", "O 0.662 1.358 -2.316", "O 1.642 -3.706 0.615", "O 1.949 -3.322 -2.297", "O 3.111 -1.318 0.501", "H -0.809 -2.294 2.913", "H -1.958 -1.087 3.199", "H 1.659 -0.493 1.328", "H 0.918 0.545 2.395", "H 0.228 -1.432 -0.845", "H -1.118 -2.378 -0.455", "H -3.890 1.530 -0.575", "H -3.605 -0.876 -0.599", "H -2.148 0.522 -1.911", "H -1.950 3.268 0.901", "H -0.978 2.049 2.759", "H -3.370 2.061 2.422", "H 1.187 0.522 -1.983", "H -1.255 3.300 -1.825", "H 0.014 3.734 -2.993", "H 0.047 4.415 -1.318", "H 1.916 -2.345 -2.176", "H 0.845 -3.145 0.486", "H 2.348 -3.032 0.704", "H 1.010 0.927 0.777", "H 1.867 -3.655 -1.382", "H 3.993 -0.926 0.576", "H 2.755 -1.041 -0.387"], "saddle 1": ["N -1.167 -1.063 -1.283", "Si 0.338 -0.226 -1.203", "N 0.261 0.934 0.232", "N 1.909 -0.819 -1.485", "N 0.200 0.956 -2.516", "Si -1.292 1.283 -3.347", "Si 1.603 1.925 -2.884", "F 0.587 -1.562 0.584", "C -2.483 -1.252 4.112", "C -1.567 -0.966 2.959", "O -0.948 -2.023 2.483", "O -1.420 0.162 2.477", "O -3.190 0.444 0.136", "O 2.854 1.380 1.376", "O 2.787 -1.278 2.017", "H -1.530 -1.282 -2.211", "H -1.243 -1.889 -0.693", "H -0.304 0.568 1.022", "H -0.150 1.833 -0.039", "H 2.311 -1.539 -0.894", "H 2.267 -0.864 -2.435", "H -1.909 0.034 -3.862", "H -2.292 1.954 -2.478", "H -1.014 2.166 -4.505", "H 1.177 3.151 -3.603", "H 2.298 2.331 -1.638", "H 2.582 1.209 -3.744", "H 1.209 1.140 0.620", "H -3.365 -1.791 3.727", "H -1.987 -1.909 4.841", "H -2.807 -0.320 4.588", "H 3.484 -1.835 1.639", "H -2.541 -0.056 -0.415", "H -2.748 0.494 1.001", "H 3.478 1.531 0.650", "H 2.965 0.426 1.616", "H 1.984 -1.455 1.465", "H -0.340 -1.792 1.688"], "intermediate 1": ["N -1.204 -1.906 -1.832", "Si 0.038 -1.051 -0.961", "N 0.269 -1.235 0.789", "N -1.330 0.333 -0.508", "N 1.115 0.125 -1.709", "Si 2.818 -0.259 -1.734", "Si 0.641 1.576 -2.531", "F 1.160 -2.334 -1.250", "C 2.141 3.051 1.871", "C 1.214 1.885 1.681", "O -0.014 2.020 1.582", "O 1.806 0.722 1.599", "O -3.397 -0.906 1.259", "O -1.698 0.331 3.097", "O -2.492 -3.352 0.241", "H -1.992 -1.396 -2.227", "H -0.889 -2.613 -2.494", "H 1.150 -0.065 1.306", "H 0.743 -2.099 1.051", "H -1.753 0.810 -1.308", "H -0.562 -1.147 1.375", "H 3.213 -1.150 -2.855", "H 3.547 1.024 -1.927", "H 3.290 -0.846 -0.461", "H 1.603 1.870 -3.620", "H -0.707 1.410 -3.133", "H 0.586 2.760 -1.632", "H -0.944 1.053 0.119", "H 2.952 2.794 2.567", "H 1.590 3.932 2.223", "H 2.600 3.281 0.895", "H -2.120 -0.091 0.010", "H -2.799 -0.596 1.975", "H -3.098 -1.812 1.019", "H -1.112 -0.215 3.643", "H -1.094 0.881 2.554", "H -3.214 -3.875 -0.137", "H -2.055 -2.910 -0.538"], "saddle 2": ["N -1.200 -1.903 -1.825", "Si 0.034 -1.031 -0.969", "N 0.266 -1.216 0.798", "N -1.339 0.336 -0.512", "N 1.115 0.150 -1.694", "Si 2.819 -0.239 -1.717", "Si 0.660 1.620 -2.495", "F 1.162 -2.308 -1.245", "C 2.140 3.008 1.809", "C 1.196 1.847 1.663", "O -0.033 2.014 1.558", "O 1.754 0.675 1.622", "O -3.388 -0.911 1.255", "O -1.705 0.352 3.086", "O -2.446 -3.363 0.276", "H -2.004 -1.411 -2.211", "H -0.887 -2.617 -2.481", "H 1.060 -0.159 1.289", "H 0.746 -2.082 1.047", "H -1.760 0.812 -1.315", "H -0.581 -1.165 1.368", "H 3.212 -1.123 -2.844", "H 3.547 1.047 -1.900", "H 3.288 -0.834 -0.447", "H 1.609 1.899 -3.601", "H -0.702 1.491 -3.072", "H 0.656 2.796 -1.586", "H -0.960 1.059 0.119", "H 2.970 2.756 2.484", "H 1.610 3.902 2.161", "H 2.569 3.219 0.815", "H -2.128 -0.094 0.002", "H -2.799 -0.584 1.971", "H -3.075 -1.816 1.030", "H -1.114 -0.197 3.624", "H -1.103 0.900 2.534", "H -3.162 -3.906 -0.087", "H -2.027 -2.924 -0.511"], "intermediate 2": ["N -1.014 -2.352 -2.329", "Si 0.005 -1.392 -1.364", "N 0.058 -1.635 0.484", "N -1.536 -0.205 -0.985", "N 1.022 -0.067 -1.877", "Si 0.518 1.279 -2.859", "Si 2.747 -0.217 -1.627", "F 1.287 -2.523 -1.482", "C 1.456 2.951 0.917", "C 0.545 1.770 1.178", "O -0.682 1.859 0.877", "O 1.068 0.722 1.672", "O -2.726 -1.809 1.247", "O -2.318 0.482 2.631", "O -0.004 -0.406 3.930", "H -1.969 -2.123 -2.585", "H -0.673 -3.189 -2.791", "H 0.396 -0.773 0.978", "H 0.689 -2.396 0.748", "H -1.962 0.197 -1.825", "H -0.879 -1.854 0.877", "H 0.332 2.526 -2.077", "H 1.543 1.539 -3.900", "H -0.768 0.956 -3.527", "H 3.429 -1.038 -2.659", "H 3.310 1.157 -1.717", "H 3.060 -0.755 -0.285", "H -1.295 0.581 -0.352", "H 2.082 3.147 1.800", "H 0.891 3.853 0.647", "H 2.135 2.694 0.087", "H -2.285 -0.728 -0.513", "H -3.128 -2.499 1.794", "H -2.677 -0.998 1.821", "H -1.629 0.169 3.258", "H -1.787 0.976 1.958", "H 0.316 0.090 4.698", "H 0.441 0.009 3.151"], "saddle 3": ["N -1.213 -2.606 0.043", "Si -0.928 -0.693 0.002", "N -0.699 -0.668 1.714", "N -0.114 1.042 -0.158", "N -2.594 -0.210 -0.288", "Si -3.195 -0.065 -1.910", "Si -3.570 0.111 1.114", "F -0.451 -0.947 -1.596", "C 3.674 1.970 2.572", "C 2.995 1.021 1.600", "O 2.662 1.487 0.464", "O 2.770 -0.168 1.964", "O 3.022 -0.050 -1.811", "O 0.882 0.511 -3.571", "O 1.530 -1.635 0.056", "H -1.657 -2.953 -0.813", "H -0.312 -3.089 0.131", "H -0.144 0.058 2.158", "H 2.334 0.241 -2.447", "H -0.258 1.449 -1.086", "H 0.912 1.064 0.018", "H -2.397 0.903 -2.707", "H -4.597 0.416 -1.872", "H -3.174 -1.364 -2.632", "H -3.702 -1.069 2.005", "H -3.071 1.255 1.919", "H -4.935 0.464 0.643", "H -0.635 -1.525 2.256", "H 4.479 2.522 2.065", "H 4.076 1.442 3.447", "H 2.934 2.713 2.913", "H -0.529 1.701 0.508", "H 0.567 1.427 -3.589", "H -1.802 -2.911 0.825", "H 2.907 0.534 -1.024", "H 1.996 -1.297 -0.736", "H 1.966 -1.131 0.794", "H 0.269 0.049 -2.970"], "intermediate 3": ["N -1.111 -2.620 0.090", "Si -0.717 -0.713 -0.009", "N -0.797 -0.561 1.757", "N -0.122 1.127 -0.210", "N -2.452 -0.284 -0.311", "Si -3.081 -0.200 -1.914", "Si -3.406 0.034 1.097", "F -0.457 -0.942 -1.708", "C 3.810 1.766 2.601", "C 2.975 1.010 1.587", "O 2.710 1.578 0.485", "O 2.556 -0.149 1.897", "O 2.806 -0.110 -1.718", "O 0.851 0.553 -3.613", "O 1.134 -1.231 0.070", "H -1.419 -2.984 -0.816", "H -0.302 -3.181 0.373", "H -0.279 0.198 2.195", "H 2.220 0.251 -2.419", "H -0.257 1.464 -1.167", "H 0.877 1.288 0.019", "H -2.368 0.789 -2.768", "H -4.506 0.224 -1.877", "H -3.047 -1.504 -2.633", "H -3.581 -1.119 2.019", "H -3.008 1.233 1.881", "H -4.787 0.342 0.610", "H -0.647 -1.397 2.318", "H 4.651 2.271 2.103", "H 4.181 1.107 3.397", "H 3.179 2.549 3.055", "H -0.668 1.752 0.389", "H 0.514 1.461 -3.615", "H -1.864 -2.821 0.754", "H 2.822 0.575 -1.009", "H 1.681 -1.000 -0.730", "H 1.671 -0.819 0.851", "H 0.239 0.060 -3.031"], "saddle 4": ["N -0.913 0.143 -2.665", "Si -0.130 0.822 -1.174", "N 0.558 1.578 0.545", "N -1.916 1.396 -0.542", "N 1.575 0.345 -1.614", "Si 2.518 1.449 -2.547", "Si 2.191 -1.184 -1.110", "F 0.062 2.416 -1.790", "C -1.607 -0.396 4.315", "C -1.445 -0.084 2.849", "O -1.882 0.970 2.353", "O -0.803 -0.976 2.159", "O -1.875 -2.231 -1.892", "O 1.445 -2.338 3.060", "O -0.395 -0.687 -0.200", "H -1.661 0.723 -3.049", "H -0.236 0.023 -3.419", "H 1.051 2.454 0.358", "H -0.142 1.775 1.269", "H -2.037 1.260 0.477", "H -2.662 0.858 -0.992", "H 2.838 2.715 -1.832", "H 3.822 0.816 -2.882", "H 1.882 1.818 -3.841", "H 3.565 -1.352 -1.657", "H 1.402 -2.348 -1.594", "H 2.319 -1.314 0.369", "H 1.241 0.947 0.973", "H -0.614 -0.377 4.792", "H -2.011 -1.412 4.441", "H -2.260 0.336 4.806", "H -2.102 2.382 -0.747", "H 0.620 -1.873 2.797", "H -1.557 -1.373 -2.348", "H -1.341 -2.942 -2.277", "H -0.926 -1.380 -0.666", "H -0.620 -0.771 0.963", "H 2.044 -2.187 2.312"], "intermediate 4": ["N -0.392 0.338 2.329", "Si 0.092 -0.697 0.906", "N 1.862 0.226 0.809", "N 0.824 -1.764 -0.645", "N -1.403 -1.765 0.822", "Si -2.732 -1.203 -0.115", "Si -1.458 -3.205 1.759", "F 0.911 -1.834 1.914", "C 1.773 1.361 -4.325", "C 1.413 1.121 -2.886", "O 2.206 1.276 -1.956", "O 0.168 0.730 -2.706", "O 0.727 2.742 2.482", "O -0.775 3.124 0.254", "O -0.517 0.424 -0.291", "H -1.390 0.555 2.290", "H -0.263 -0.167 3.207", "H 2.649 -0.400 0.999", "H 1.922 0.983 1.495", "H 0.104 -1.878 -1.363", "H 1.648 -1.387 -1.122", "H -3.866 -2.157 0.051", "H -3.259 0.126 0.301", "H -2.467 -1.146 -1.579", "H -2.783 -3.863 1.582", "H -0.439 -4.216 1.361", "H -1.299 -2.980 3.223", "H 2.015 0.651 -0.118", "H 2.825 1.657 -4.419", "H 1.584 0.447 -4.909", "H 1.124 2.151 -4.735", "H 1.074 -2.705 -0.332", "H -0.253 3.145 1.097", "H 0.292 1.802 2.504", "H 0.486 3.166 3.318", "H -0.664 1.354 -0.004", "H -0.067 0.591 -1.703", "H -1.670 3.397 0.504"], "saddle 5": ["N -1.236 0.908 0.239", "Si -0.857 -0.686 -0.827", "N 0.660 0.110 -1.409", "N -1.913 0.191 -2.288", "N -0.051 -1.563 0.700", "Si 0.884 -2.987 0.222", "Si -1.099 -1.878 2.085", "F -2.398 -1.281 -0.298", "C 2.862 1.419 3.020", "C 1.656 0.796 2.366", "O 1.905 -0.235 1.615", "O 0.509 1.242 2.535", "O 0.458 2.146 -3.169", "O -1.041 3.460 -1.310", "O -0.621 -2.042 -1.879", "H -1.129 1.786 -0.295", "H -2.197 0.901 0.587", "H 0.566 1.356 -2.529", "H 1.294 -0.559 -1.848", "H -2.827 -0.256 -2.391", "H -2.087 1.195 -2.185", "H 1.921 -2.647 -0.773", "H 0.056 -4.130 -0.223", "H 1.590 -3.445 1.454", "H -0.231 -2.106 3.271", "H -1.916 -3.102 1.895", "H -1.980 -0.732 2.385", "H 1.200 0.552 -0.664", "H 2.578 2.287 3.627", "H 3.364 0.669 3.652", "H 3.580 1.725 2.244", "H -1.424 0.076 -3.179", "H -0.508 3.078 -2.053", "H -0.628 1.006 1.072", "H 0.953 -0.786 1.196", "H -1.894 3.694 -1.706", "H -1.349 -2.677 -1.862", "H 1.348 2.512 -3.278"], "intermediate 5": ["N -1.501 0.527 0.266", "Si -0.888 -0.673 -1.145", "N 0.542 0.398 -1.360", "N -1.980 0.393 -2.392", "N -0.011 -1.816 0.252", "Si 1.211 -2.913 -0.498", "Si -1.119 -2.672 1.380", "F -2.317 -1.588 -0.856", "C 2.665 1.619 2.798", "C 1.538 0.780 2.223", "O 1.805 -0.363 1.755", "O 0.373 1.287 2.208", "O -0.233 2.957 -1.773", "O -0.019 3.740 0.924", "O -0.392 -1.741 -2.404", "H -1.706 1.462 -0.097", "H -2.362 0.204 0.713", "H 1.172 0.075 -2.094", "H 1.116 0.525 -0.527", "H -2.977 0.395 -2.151", "H -1.681 1.373 -2.461", "H 0.545 -4.027 -1.197", "H 1.963 -3.485 0.649", "H 2.153 -2.157 -1.339", "H -0.282 -3.171 2.498", "H -1.739 -3.820 0.691", "H -2.119 -1.731 1.916", "H 0.366 3.406 -2.387", "H 2.932 2.389 2.055", "H 2.336 2.140 3.708", "H 3.556 1.013 3.009", "H -1.911 0.000 -3.334", "H -0.077 3.490 -0.026", "H -0.799 0.692 1.024", "H 0.588 -1.190 0.863", "H 0.152 2.896 1.397", "H -1.038 -2.427 -2.619", "H 0.135 2.014 -1.671"], "saddle 6": ["N -0.259 -1.298 0.823", "Si 0.916 0.094 1.436", "N 1.297 0.403 -0.444", "N 2.231 -1.053 1.752", "N -1.034 1.504 0.861", "Si -2.337 1.231 2.030", "Si -0.541 3.181 0.610", "F 0.077 0.071 2.890", "C -2.574 -0.519 -3.459", "C -1.646 -0.507 -2.259", "O -0.399 -0.636 -2.464", "O -2.146 -0.337 -1.108", "O 3.396 -1.898 -0.581", "O 0.948 -2.910 -1.450", "O 1.656 1.562 1.863", "H 0.249 -2.005 0.267", "H -0.694 -1.788 1.609", "H 0.617 0.019 -1.141", "H 2.198 -0.024 -0.684", "H 2.948 -0.669 2.369", "H 4.160 -2.474 -0.433", "H -1.986 1.873 3.313", "H -3.586 1.863 1.526", "H -2.592 -0.215 2.186", "H -0.254 3.808 1.916", "H -1.648 3.933 -0.038", "H 0.630 3.243 -0.292", "H 1.396 1.398 -0.667", "H -3.593 -0.815 -3.175", "H -2.616 0.505 -3.868", "H -2.190 -1.180 -4.249", "H 1.931 -1.937 2.169", "H 1.852 -2.590 -1.229", "H -1.024 -0.978 0.192", "H -1.353 1.084 -0.030", "H 0.509 -2.154 -1.892", "H 2.400 1.851 1.317", "H 3.062 -1.636 0.334"], "the products' complex": ["N 1.791 -1.840 0.852", "Si 0.213 -1.845 1.495", "N 0.409 -0.048 2.156", "N -0.019 -3.716 0.973", "N 0.781 -0.072 -2.070", "Si 2.430 0.289 -2.407", "Si -0.187 -1.371 -2.658", "F 0.016 -2.350 3.054", "C -2.096 3.155 -0.503", "C -1.468 1.882 0.026", "O -0.202 1.803 0.046", "O -2.220 0.941 0.422", "O -2.333 0.613 3.205", "O 1.398 3.832 -0.776", "O -1.200 -1.515 0.717", "H 2.322 -0.982 0.736", "H 0.383 0.458 -1.283", "H -0.375 0.199 2.780", "H 0.376 0.650 1.386", "H 0.699 -4.337 1.359", "H -0.923 -4.077 1.293", "H 2.611 1.715 -2.792", "H 3.325 0.042 -1.244", "H 2.868 -0.575 -3.532", "H 0.054 -2.677 -1.983", "H 0.117 -1.578 -4.098", "H -1.621 -1.031 -2.499", "H 1.274 0.097 2.684", "H -1.791 3.298 -1.552", "H -1.714 4.017 0.065", "H -3.191 3.125 -0.440", "H -0.004 -3.836 -0.046", "H -2.413 0.803 2.245", "H 2.128 -2.560 0.218", "H 1.812 3.519 -1.594", "H 0.793 3.095 -0.503", "H -1.526 -0.579 0.624", "H -2.517 1.457 3.642"], "saddle 7": ["N -0.414 -0.290 -2.330", "Si 0.239 0.695 -0.906", "N 0.764 1.695 0.703", "N -1.620 0.950 -0.315", "N 1.988 0.481 -1.364", "Si 2.696 1.644 -2.429", "Si 2.901 -0.845 -0.738", "F 0.112 2.194 -1.713", "C -1.561 -0.315 4.543", "C -1.097 -0.016 3.134", "O -0.434 -0.932 2.538", "O -1.346 1.106 2.620", "O -0.926 -2.515 -1.309", "O -3.336 -1.510 -0.644", "O 0.265 -0.786 0.177", "H -1.265 0.099 -2.742", "H 0.269 -0.337 -3.087", "H 0.895 2.684 0.476", "H 0.089 1.644 1.486", "H -1.693 1.095 0.705", "H -2.224 0.134 -0.512", "H 2.772 3.013 -1.851", "H 4.093 1.236 -2.735", "H 1.988 1.747 -3.734", "H 4.277 -0.787 -1.300", "H 2.350 -2.177 -1.101", "H 3.049 -0.807 0.743", "H 1.661 1.361 1.064", "H -1.911 -1.354 4.625", "H -2.350 0.379 4.861", "H -0.699 -0.202 5.223", "H -2.052 1.759 -0.768", "H -3.576 -1.788 0.253", "H -0.694 -1.543 -1.926", "H -0.503 -3.277 -1.729", "H -0.132 -1.610 -0.258", "H -0.042 -0.782 1.212", "H -2.533 -2.043 -0.870"], "intermediate 6": ["N -0.486 -0.190 -2.367", "Si 0.190 0.722 -0.778", "N 0.704 1.735 0.810", "N -1.674 0.870 -0.146", "N 1.893 0.685 -1.410", "Si 2.452 1.942 -2.450", "Si 2.903 -0.615 -0.888", "F -0.115 2.215 -1.573", "C -1.335 -0.431 4.692", "C -0.921 -0.141 3.259", "O -1.304 0.955 2.747", "O -0.226 -0.999 2.640", "O -0.734 -3.120 -0.712", "O -2.942 -1.616 -1.294", "O 0.329 -0.776 0.040", "H -0.546 0.446 -3.166", "H 0.155 -0.940 -2.640", "H 1.630 1.444 1.135", "H 0.765 2.737 0.614", "H -1.711 0.869 0.889", "H -2.259 0.084 -0.458", "H 2.460 3.287 -1.812", "H 3.856 1.659 -2.852", "H 1.668 2.055 -3.711", "H 4.260 -0.409 -1.471", "H 2.463 -1.958 -1.350", "H 3.099 -0.671 0.586", "H 0.054 1.608 1.608", "H -2.428 -0.567 4.725", "H -1.095 0.430 5.334", "H -0.849 -1.335 5.084", "H -2.131 1.728 -0.464", "H -3.536 -2.012 -1.947", "H -1.412 -0.628 -2.253", "H -0.763 -3.675 0.082", "H -0.283 -2.279 -0.426", "H 0.128 -0.802 1.017", "H -2.261 -2.305 -1.093"], "saddle 8": ["N 1.653 1.000 1.519", "Si 0.020 0.616 0.726", "N -1.747 0.370 -0.098", "N 0.471 1.742 -0.799", "N -0.555 -0.485 2.299", "Si -1.816 0.247 3.351", "Si -0.679 -2.237 1.894", "F -0.662 1.975 1.501", "C -0.417 -0.677 -4.880", "C -0.411 -0.426 -3.383", "O 0.444 -1.060 -2.685", "O -1.221 0.414 -2.900", "O 1.739 -0.185 3.720", "O 2.779 0.403 -2.184", "O 0.583 -0.806 -0.001", "H 1.799 0.421 2.631", "H 2.433 0.699 0.931", "H -1.649 0.312 -1.134", "H -2.390 1.141 0.100", "H -0.156 1.614 -1.606", "H 1.410 1.511 -1.158", "H -1.237 1.393 4.074", "H -2.237 -0.781 4.331", "H -2.982 0.632 2.531", "H -1.545 -2.447 0.719", "H -1.357 -2.866 3.057", "H 0.658 -2.842 1.775", "H -2.228 -0.490 0.176", "H -1.326 -0.284 -5.354", "H -0.313 -1.752 -5.090", "H 0.458 -0.170 -5.319", "H 0.465 2.738 -0.560", "H 3.118 0.781 -3.009", "H 1.782 2.000 1.692", "H 0.312 -0.460 2.932", "H 2.307 -0.966 3.642", "H 0.470 -0.911 -0.980", "H 2.025 -0.166 -2.458"]}, "notes_on_the_results": {"doubts": ["Another path's highest level is nearly as low, and its barrier differs by over 10 kJ/mol. Which of the two is taken is uncertain."]}, "run_times": ["search by a learned potential (OrbMol-v2) plus a model of solvation (38 atoms): 1,222 s on 32 vCPUs (Intel Xeon).", "convergence of saddles, with the descents to their ends, by B3LYP-D4 in C-PCM water, in PySCF, 15 runs (38 atoms): 765 to 4,426 s each on 16 vCPUs (AMD EPYC, Intel Xeon).", "relaxation of the lowest candidates by B3LYP-D4 in C-PCM water, in PySCF, 9 runs (38 atoms): 86 to 1,167 s each on 16 vCPUs (AMD EPYC, Intel Xeon).", "vibrations by B3LYP-D4 in C-PCM water, in PySCF, 16 runs (38 atoms): 1,364 to 2,461 s each on 32 vCPUs (AMD EPYC, Intel Xeon).", "search by a learned potential (OrbMol-v2) plus a model of solvation, 3 runs (11 to 19 atoms): 122 to 799 s each on 16 vCPUs (AMD EPYC).", "relaxation of the lowest candidates by B3LYP-D4 in C-PCM water, in PySCF (19 atoms): 196 s on 8 vCPUs (AMD EPYC).", "vibrations by B3LYP-D4 in C-PCM water, in PySCF, 2 runs (19 atoms): 214 to 234 s each on 16 vCPUs (AMD EPYC).", "relaxation of the lowest candidates by B3LYP-D4 in C-PCM water, in PySCF, 4 runs (2 to 19 atoms): 12 to 205 s each on 4 vCPUs (AMD EPYC, Intel Xeon).", "search by a learned potential (OrbMol-v2) plus a model of solvation, 2 runs (2 to 10 atoms): 11 to 133 s each on 4 vCPUs (AMD EPYC).", "vibrations by B3LYP-D4 in C-PCM water, in PySCF, 3 runs (2 to 11 atoms): 7 to 154 s each on 4 vCPUs (AMD EPYC).", "def2-TZVPD single points in PySCF, in four functionals in SMD water, and in ωB97M-V also in C-PCM and a vacuum, 16 runs (38 atoms): 1,072 to 1,625 s each on 8 vCPUs (AMD EPYC, Intel Xeon).", "def2-TZVPD single points in PySCF, in four functionals in SMD water, and in ωB97M-V also in C-PCM and a vacuum, 5 runs (2 to 19 atoms): 11 to 358 s each on 4 vCPUs (AMD EPYC)."]}